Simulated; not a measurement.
{"formula": "Mg3Ni6Ga2", "space_group": "Im-3m", "property": "optical response and colour of a metal", "method": {"name": "r²SCAN", "program": "dft", "known_error": "In our tests on 21 metals, its reflectance near 633 nm missed the measured one by 4 percentage points in the median, but by 19 to 28 in copper, TiN and AuAl₂, and in an earlier test by 38 in VN."}, "notes": ["The spectrum is that of independent particles, without local fields or spin–orbit coupling. The free electrons' damping isn't calculated, but taken as 0.1 eV. The transitions between bands are smeared by 0.1 eV, and their lifetimes, which would smooth peaks and dips, are left out.", "A reflectance is a flat surface's at normal incidence, and the colour is that of its mirror reflection in daylight. They and ε are means over polarisations. The film is free-standing and has that mean ε, and the sunlight is AM1.5G. The sphere is far smaller than the wavelength, and a value for a range is a mean over photon energy.", "The lowest plasmon is taken as the first energy at which ε₁ rises through zero with an ε₂ under 2, or under 5 if that zero is sharp. The strongest peak of energy loss can lie far higher. Over 8 eV ε₁ often grazes zero, so the plasmon can be many eV wide, and another zero could have counted. Its energy hasn't been tested against measurement."], "values": {"unscreened_plasma_energy_of_free_electrons_eV": 3.78, "lowest_plasmon_eV": 14.67, "interband_onset_eV": null, "reflectance_percent": {"450 nm": 59, "550 nm": 59, "633 nm": 61, "650 nm": 63}, "permittivity_at_633_nm": {"ε1": -7.4, "ε2": 18}, "interband_ε2": {"0.5 eV": 64, "0.75 eV": 53, "1 eV": 43, "1.25 eV": 31, "1.5 eV": 30, "2 eV": 17, "3 eV": 8.8, "5 eV": 5.7}, "plasmonic_quality_−ε1/ε2_at_633_nm": 0.41, "colour_CIELAB": {"L*": 82, "a*": 1, "b*": 1, "C*": 2}, "sunlight_absorbed_by_an_opaque_piece_percent": 36, "daylight_through_a_10_nm_film_percent": 25, "absorption_of_a_small_sphere_in_water_um2_per_um3": {"400 to 700 nm": 20, "700 to 1350 nm": 4.5}, "mean_interband_ε2_from_800_to_2500_nm": 43}, "structure": {"cell": {"a": 8.475}, "sites": [["Mg", "12e", 0.2904, 0, 0], ["Ni", "24h", 0, 0.3382, 0.3382], ["Ga", "8c", 0.25, 0.25, 0.25]], "relaxed_in": "r²SCAN", "starting_structure": "a calculated one from the Alexandria database"}, "ground_state": {"method": "r²SCAN", "program": "dft", "energy_above_hull_meV_per_atom": 52, "magnetic_order": "none"}, "notes_on_the_results": {"notes": ["The mean ε₁ first rises through zero at 3.58 eV, but with an ε₂ of 8.8 that is too damped to count as a plasmon. The lowest zero that is sharp, or has little loss, is the plasmon at 14.67 eV.", "Up to 8 eV, the mean ε₂ of the transitions between bands has a local peak of 11 at 3.8 eV. It is already over 1 at 0.3 eV, the lowest energy that is looked at, so no onset is given. A clear window, in which it stays under 1 just above the plasmon, is looked for only where the plasmon lies under 5 eV.", "Between 0.5 and 5 eV, a small sphere of it in water absorbs with its most prominent peak at 3.32 eV, where its cross-section for each volume is 45 μm² per μm³ and ε is −2.0 + 7.6i. By 5 eV that cross-section has risen further, to 94. The sphere's plasmon needs ε₁ near −3.5 and a small ε₂."]}, "run_times": {"this_property": ["r²SCAN single point with independent-particle optics (22 atoms, 6×6×6 k-mesh, 320 bands, k·p interpolation between the k-points): 4.2 min on 4 vCPUs (Intel Xeon)."]}}